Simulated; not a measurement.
{"formula": "CrGeOS", "space_group": "P1", "property": "altermagnetism and spin splitting", "method": {"name": "r²SCAN", "program": "dft", "known_error": "Its classing of a given order agreed with a second analysis for all 137 antiferromagnets in our tests, so it is as sure as the calculated order and structure."}, "notes": ["The remaining notes are on the crystal's structure and ground state.", "r²SCAN can choose the wrong magnetic order, or give one to a crystal that really has none."], "caution": "The crystal's structure or ground state is in some doubt; see the notes after the results.", "structure": {"cell": {"a": 3.201, "b": 4.836, "c": 5.116, "alpha": 108.4, "beta": 90.17, "gamma": 109.07}, "sites": [["Cr", "1a", 0, 0, 0], ["Ge", "1a", 0.8328, 0.6645, 0.373], ["O", "1a", 0.6264, 0.2548, 0.1699], ["S", "1a", 0.31, 0.6146, 0.7209]], "relaxed_in": "r²SCAN", "starting_structure": "a calculated one from the Alexandria database"}, "values": {"is_altermagnet": false, "largest_spin_moment_within_a_sphere_μB": 2.9}, "ground_state": {"method": "r²SCAN", "program": "dft", "energy_above_hull_meV_per_atom": 375, "magnetic_order": "antiferromagnetic"}, "notes_on_the_results": {"notes": ["In the calculated order, spins are opposed in all of the Cr–Cr pairs at 3.20 Å. The real crystal's pattern can be another.", "It isn't an altermagnet, since a translation takes one spin's atoms to the other's, which makes the two spins' bands the same at every k-point. None of the orders that were searched is one.", "The remaining notes are on the crystal's structure and ground state.", "The crystal's relaxation moved far from the starting structure.", "The crystal's structure is within 0.1 Å of space group Cm.", "The crystal's relaxation began in space group Cm with 4 atoms in the primitive cell, and didn't keep that symmetry.", "Without a U, the gap in r²SCAN of a compound with moments on an open d shell can be several times too narrow."]}}